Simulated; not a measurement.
{"formula": "CH6ClN2NaO2", "space_group": "Pmn2_1", "property": "relaxed structure and formation energy", "method": {"name": "r²SCAN+rVV10", "program": "dft", "known_error": "On molecular and organic crystals with hydrogen in our tests, none with a Hubbard U, it put 14 formation energies 0.1 eV per atom below their measured enthalpies, and made volumes 5% too small, on average. Its competing phases and elements may have used any of our builds. Put on one zero, their energies agreed within 0.13 meV per atom in nine of ten, but about one magnetic run in fifty ended in another state."}, "notes": ["The hull is built from a list of measured and predicted phases of these elements, in the same method. Most of those were relaxed by a learned potential and then loosely by DFT, which in a few left the potential's cell as it was.", "The formation energy leaves out zero-point energy, which matters with so much hydrogen, and in our tests those of compounds rich in N–H bonds lay 0.06 to 0.19 eV per atom below their measured enthalpies.", "The groups are judged by their atoms' distances, and leave out bonds to metals.", "A label such as Na1 counts that element's sites, in the structure's order.", "Another structure of this formula may hold other molecules, as an isomer does, and then isn't a form of the same compound.", "The gap in r²SCAN+rVV10 is typically 20 to 30% too narrow, by our tests."], "structure": {"cell": {"a": 17.257, "b": 6.354, "c": 5.073}, "sites": [["Na", "2a", 0, 0.0008, 0], ["Na", "2a", 0, 0.4766, 0.0057], ["C", "4b", 0.1622, 0.2544, 0.2087], ["O", "2a", 0, 0.2393, 0.6511], ["O", "2a", 0, 0.7425, 0.3192], ["O", "4b", 0.0895, 0.2376, 0.2026], ["N", "4b", 0.1976, 0.3844, 0.3794], ["N", "4b", 0.2073, 0.1453, 0.0409], ["H", "4b", 0.0441, 0.7446, 0.4397], ["H", "4b", 0.0433, 0.24, 0.5264], ["H", "4b", 0.1652, 0.4708, 0.5054], ["H", "4b", 0.1822, 0.0283, 0.9356], ["H", "4b", 0.2343, 0.8445, 0.5513], ["H", "4b", 0.2559, 0.3807, 0.4025], ["Cl", "4b", 0.1169, 0.733, 0.7868]], "relaxed_in": "r²SCAN+rVV10", "before_relaxation": {"source": "a measured one from the Crystallography Open Database", "space_group": "Pmn2_1", "cell": {"a": 17.3, "b": 6.437, "c": 5.174}, "sites": [["Na", "2a", 0, 0.0061, 0], ["Na", "2a", 0, 0.4852, 0.005], ["C", "4b", 0.1611, 0.2549, 0.2148], ["O", "2a", 0, 0.2449, 0.6587], ["O", "2a", 0, 0.7495, 0.3153], ["O", "4b", 0.0886, 0.2451, 0.2035], ["N", "4b", 0.1966, 0.3852, 0.3763], ["N", "4b", 0.2057, 0.1363, 0.0645], ["H", "4b", 0.038, 0.764, 0.4105], ["H", "4b", 0.0389, 0.234, 0.5645], ["H", "4b", 0.1693, 0.4666, 0.4777], ["H", "4b", 0.1845, 0.049, 0.9546], ["H", "4b", 0.2436, 0.8546, 0.5754], ["H", "4b", 0.2475, 0.3897, 0.3814], ["Cl", "4b", 0.1167, 0.7395, 0.78]]}}, "values": {"formation_energy_eV_per_atom": -0.928, "energy_above_hull_meV_per_atom": 20, "cohesive_energy_eV_per_atom": 3.96, "band_gap_eV": 5.51, "gap_is_direct": false, "least_direct_gap_eV": 5.67, "density_g_per_cm3": 1.63, "volume_Å3_per_atom": 10.7, "magnetic_order": "none", "covalent_groups_of_non_metals_per_formula_unit": {"CH4N2O": 1, "H2O": 1}, "dimensions_of_bonding": 1, "is_polar": true, "nearest_neighbours_Å": {"O–H": 0.98, "N–H": 1.01, "C–O": 1.26, "H–Cl": 2.16, "Na–O": 2.31}, "neighbours": {"Na1 and Na2": "4 O at 2.31 to 2.39 Å and 2 Cl at 2.82 to 2.85 Å [NaO₄Cl₂ octahedron, angles 81 to 100°]", "C": "1 O at 1.26 Å and 2 N at 1.34 and 1.35 Å", "O1 and O2": "2 H at 0.98 Å (99 to 102° apart) and 2 Na at 2.31 to 2.35 Å (Na–O–Na 81 to 92°)", "O3": "1 C at 1.26 Å and 2 Na at 2.38 and 2.39 Å", "N1 and N2": "2 H at 1.01 Å (119 to 120° apart) and 1 C at 1.34 to 1.35 Å", "H1": "1 O at 0.98 Å, facing 1 Cl at 2.16 Å (O–H···Cl 164°)", "H2": "1 O at 0.98 Å, facing 1 O at 1.83 Å (O–H···O 156°)", "H3, H4, H5 and H6": "1 N at 1.01 Å, facing 1 Cl at 2.31 to 2.46 Å (N–H···Cl 150 to 167°)", "Cl": "1 H at 2.16 Å (bonded to another atom) and 2 Na at 2.82 and 2.85 Å (Na–Cl–Na 72°)"}, "shortest_distances_of_other_pairs_Å": {"Na–Na": 3.02}, "lowest_mixture_of_other_formulas": [{"formula": "NH4CH2O2N", "space_group": "Ibam", "share_of_atoms": 0.846, "formation_energy_eV_per_atom": -0.731, "structure_is_from": "the Materials Project"}, {"formula": "NaCl", "space_group": "Fm-3m", "share_of_atoms": 0.154, "formation_energy_eV_per_atom": -2.147, "structure_is_from": "the Materials Project"}], "energy_above_that_mixture_meV_per_atom": 20}, "measured": ["Measured at 117 K: a = 17.300 Å, b = 6.437 Å and c = 5.174 Å (Müller et al., Acta Crystallographica C, 2008; COD 2016712). The relaxed volume is 3.5% smaller. In the measured cell, the relaxed fractional coordinates put every atom but H within 0.13 Å of its measured place, and every H within 0.24 Å. A measured place of H is often rough, above all where it was found with X-rays, which hardly see H and put it too near the atom that it is bonded to.", "Measured: volume 11.08 Å³/atom (117 K, diffraction)."], "notes_on_the_results": {"notes": ["DFT reaches this structure both by itself and after a learned potential has taken the relaxation's first steps. No distortion of lower symmetry was looked for, except any that an order of spins or orbitals brings, so the crystal may be unstable against one.", "Through its 4 O and 2 Cl, each Na shares faces with 2 Na, and corners with 2 C. Through its 1 O and 2 N, C shares corners with 2 Na.", "The strongest bonds, judged by their lengths, form chains, and the shortest contact between those is O–H at 1.83 Å. Between atoms other than H it is O–O at 2.75 Å.", "The formation energy is relative to bcc Na, graphite, O₂ molecules, N₂ molecules, H₂ molecules and Cl₂ molecules.", "Another structure of this formula, a measured one (COD 2016711) in space group C2, is level with the crystal, and has nearly the same volume.", "The relaxed crystal is itself among the listed phases, one from the Materials Project, and the Materials Project or the COD lists a sample in its space group.", "No moments survive from a start with parallel spins.", "The band gap is indirect, from a point near k = (0, 0, 0.4) to Γ. The least direct gap lies at Γ. Here k is in the reciprocal axes of the conventional cell."]}, "run_times": {"relaxation_and_ground_state": ["The learned potential PET-MAD, first guess at the structure, which DFT may not use (52 atoms): 23 s on 4 vCPUs (AMD EPYC).", "r²SCAN+rVV10 single point, 2 runs (52 atoms, 18 k-points, spin-polarised): 15 to 20 s each on 16 vCPUs (AMD EPYC).", "r²SCAN+rVV10 relaxation, 4 runs (52 atoms): from 15 s (12 k-points, 4 steps) to 30 s (18 k-points, 9 steps) on 16 vCPUs (AMD EPYC), summing to 88 s.", "r²SCAN+rVV10 single point with band energies, 2 runs (52 atoms, 18 k-points): 16 s (bands at 11 k-points) and 23 s (bands at 49 k-points) on 16 vCPUs (AMD EPYC).", "Together these used 45 vCPU-minutes."]}}